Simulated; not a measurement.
{"formula": "C11H20AuClN2", "space_group": "C2/c", "property": "electric field gradients and quadrupole couplings", "method": {"name": "r²SCAN+rVV10", "program": "dft", "known_error": "These runs use's own PAW data, which differ from the ground state's."}, "notes": ["The gradients are for atoms at rest. Vzz is the tensor's principal value of largest size. A coupling is the size of eQVzz/h, for the isotope's tabulated quadrupole moment Q (Stone, IAEA, INDC(NDS)-0833, 2021). A site's number counts its element's sites in the structure's order.", "Spin–orbit coupling is left out, which can move the gradients at and beside Au. In our tests it moved some heavy elements' by next to nothing, and Bi's in Bi₂Se₃ by over half.", "Our tests had no ²H, and no ¹⁴N in a molecule. Where water or a CH₃, NH₃ or NH₄ group turns, a measured coupling is an average, and can be far smaller.", "The remaining notes are on the crystal's structure and ground state.", "In a crystal of molecules, the gap in r²SCAN+rVV10 was typically 35 to 45% narrower than by G₀W₀ in our tests.", "With spin–orbit coupling a gap in r²SCAN+rVV10 is usually too narrow, so it needn't be nearer the real one than the gap without."], "structure": {"cell": {"a": 11.078, "b": 11.482, "c": 10.764, "beta": 106.64}, "sites": [["N", "8f", 0.09, 0.0257, 0.3243], ["H", "8f", 0.1127, 0.2125, 0.3431], ["H", "8f", 0.1102, 0.0177, 0.0752], ["H", "8f", 0.1083, 0.1532, 0.9948], ["H", "8f", 0.1295, 0.3828, 0.0581], ["H", "8f", 0.1311, 0.4385, 0.4436], ["H", "8f", 0.1894, 0.4496, 0.2117], ["H", "8f", 0.1855, 0.359, 0.5895], ["H", "8f", 0.2331, 0.1496, 0.532], ["H", "8f", 0.2488, 0.1039, 0.1087], ["H", "8f", 0.2335, 0.1744, 0.8299], ["Au", "4e", 0, 0.7817, 0.25], ["C", "4e", 0, 0.9543, 0.25], ["C", "8f", 0.0562, 0.1402, 0.2964], ["C", "8f", 0.1651, 0.0764, 0.0328], ["C", "8f", 0.2062, 0.0141, 0.9265], ["C", "8f", 0.2156, 0.4058, 0.1334], ["C", "8f", 0.2154, 0.4076, 0.5162], ["Cl", "4e", 0, 0.5825, 0.25]], "relaxed_in": "r²SCAN+rVV10", "starting_structure": "a measured one from the Crystallography Open Database"}, "values": {"sites": {"N": {"Vzz_1e21_V_per_m2": -4.33, "asymmetry": 0.18, "isotope": "14N", "quadrupole_coupling_size_MHz": 2.14, "highest_NQR_line_MHz": 1.7}, "H1": {"Vzz_1e21_V_per_m2": 2.91, "asymmetry": 0.1, "isotope": "2H", "quadrupole_coupling_size_MHz": 0.201, "highest_NQR_line_MHz": 0.156}, "H2": {"Vzz_1e21_V_per_m2": 2.69, "asymmetry": 0.04, "isotope": "2H", "quadrupole_coupling_size_MHz": 0.186, "highest_NQR_line_MHz": 0.141}, "H3": {"Vzz_1e21_V_per_m2": 2.65, "asymmetry": 0.03, "isotope": "2H", "quadrupole_coupling_size_MHz": 0.183, "highest_NQR_line_MHz": 0.139}, "H4": {"Vzz_1e21_V_per_m2": 2.65, "asymmetry": 0.04, "isotope": "2H", "quadrupole_coupling_size_MHz": 0.183, "highest_NQR_line_MHz": 0.139}, "H5": {"Vzz_1e21_V_per_m2": 2.62, "asymmetry": 0.04, "isotope": "2H", "quadrupole_coupling_size_MHz": 0.181, "highest_NQR_line_MHz": 0.137}, "H6": {"Vzz_1e21_V_per_m2": 2.66, "asymmetry": 0.04, "isotope": "2H", "quadrupole_coupling_size_MHz": 0.184, "highest_NQR_line_MHz": 0.14}, "H7": {"Vzz_1e21_V_per_m2": 2.63, "asymmetry": 0.03, "isotope": "2H", "quadrupole_coupling_size_MHz": 0.182, "highest_NQR_line_MHz": 0.138}, "H8": {"Vzz_1e21_V_per_m2": 2.66, "asymmetry": 0.03, "isotope": "2H", "quadrupole_coupling_size_MHz": 0.184, "highest_NQR_line_MHz": 0.139}, "H9": {"Vzz_1e21_V_per_m2": 2.62, "asymmetry": 0.03, "isotope": "2H", "quadrupole_coupling_size_MHz": 0.181, "highest_NQR_line_MHz": 0.137}, "H10": {"Vzz_1e21_V_per_m2": 2.65, "asymmetry": 0.04, "isotope": "2H", "quadrupole_coupling_size_MHz": 0.183, "highest_NQR_line_MHz": 0.139}, "Au": {"Vzz_1e21_V_per_m2": -66.7, "asymmetry": 0.08, "Vzz_axis": "along b (towards a neighbouring C)", "isotope": "197Au", "quadrupole_coupling_size_MHz": 882, "highest_NQR_line_MHz": 441}, "C1": {"Vzz_1e21_V_per_m2": -3.12, "asymmetry": 0.25}, "C2": {"Vzz_1e21_V_per_m2": -2.44, "asymmetry": 0.3}, "C3": {"Vzz_1e21_V_per_m2": 0.95, "asymmetry": 0.27}, "C4": {"Vzz_1e21_V_per_m2": 3.86, "asymmetry": 0.02}, "C5": {"Vzz_1e21_V_per_m2": 1.03, "asymmetry": 0.22}, "C6": {"Vzz_1e21_V_per_m2": 0.85, "asymmetry": 0.68}, "Cl": {"Vzz_1e21_V_per_m2": 15.2, "asymmetry": 0.04, "isotope": "35Cl", "quadrupole_coupling_size_MHz": 30.0, "highest_NQR_line_MHz": 15.0}}}, "ground_state": {"method": "r²SCAN+rVV10", "program": "dft", "energy_above_hull_meV_per_atom": 125, "magnetic_order": "none"}, "notes_on_the_results": {"notes": ["By Löwdin's projections in the DFT code, Au's d orbitals hold 9.58 electrons, and dxy + dx²−y² − (dxz + dyz)/2 − dz² is +0.33, with z along the axis of Vzz. These counts move charge from anions to cations, so they compare only between sites with like neighbours, and to about 0.03 electron. A positive imbalance makes Vzz more positive, but uneven p orbitals, which aren't counted, often outweigh it.", "The gradient at Au is less sure than the known error says. Those of linear gold(I) were 11 to 38% too small, and those of square-planar gold(III) up to 1.9 mm/s off, most of all where the measured one is near zero."]}, "run_times": {"this_property": ["r²SCAN+rVV10 single point with electric field gradients (70 atoms, 75 k-points): 2.0 min on 4 vCPUs (Intel Xeon).", "r²SCAN+rVV10 single point (70 atoms, 75 k-points): 26 s on 16 vCPUs (AMD EPYC).", "Together these used 15 vCPU-minutes."]}}